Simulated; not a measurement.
{"formula": "Gd2NiRhB2N2", "space_group": "P-4m2", "property": "altermagnetism and spin splitting", "method": {"name": "r²SCAN", "program": "dft", "known_error": "Its classing of a given order agreed with a second analysis for all 137 antiferromagnets in our tests, so it is as sure as the calculated order and structure."}, "notes": ["In the calculated order, spins are opposed in all of the Gd–Gd pairs at 3.57 Å and in none at 3.60 Å. The real crystal's pattern can be another.", "The remaining notes are on the crystal's structure and ground state.", "r²SCAN can choose the wrong magnetic order in a metal."], "caution": "Some of these results are doubtful; see the notes after them.", "structure": {"cell": {"a": 3.598, "c": 7.549}, "sites": [["Gd", "2g", 0, 0.5, 0.3344], ["Ni", "1a", 0, 0, 0], ["Rh", "1b", 0.5, 0.5, 0], ["B", "2g", 0, 0.5, 0.8433], ["N", "2g", 0, 0.5, 0.648]], "relaxed_in": "r²SCAN", "starting_structure": "a calculated one from the Open Quantum Materials Database"}, "values": {"is_altermagnet": false, "largest_spin_moment_within_a_sphere_μB": 6.89, "best_other_order_less_best_altermagnet_meV_per_magnetic_atom": -3.0}, "ground_state": {"method": "r²SCAN", "program": "dft", "energy_above_hull_meV_per_atom": 0, "magnetic_order": "antiferromagnetic"}, "notes_on_the_results": {"notes": ["It isn't an altermagnet, since a translation takes one spin's atoms to the other's, which makes the two spins' bands the same at every k-point. Of the orders that were searched, the best altermagnet lies within 4 meV per Gd of it, which is too close to rank. That compares the best order of each sort on the structure and k-points of the search's rougher runs, and so leaves out what each gains by relaxing."]}}